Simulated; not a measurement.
{"formula": "KCuF3", "space_group": "I4/mcm", "property": "relaxed structure and ground state", "method": {"name": "r²SCAN+D3", "program": "dft", "in_general": "The crystal is relaxed with density functional theory in a plane-wave PAW code, using r²SCAN+D3, with spin. That is r²SCAN, a meta-GGA functional, with the D3(BJ) correction for dispersion forces. DFT starts from a learned potential's guess (PET-MAD or PET-OMat) where that lies near the starting structure, and from the starting structure too where the guess goes far. A few collinear magnetic orders are tried wherever a moment survives, and the relaxation keeps the starting symmetry unless such an order lowers it. All this is at 0 K, for perfectly ordered crystals, without zero-point energy, spin–orbit coupling or a Hubbard U. D3 adds an attraction between pairs of atoms, whose strength goes by their elements and their numbers of neighbours. It is used with Becke–Johnson damping and without its three-body term. D4 has one, but its pair terms differ too, since they depend on charges and have other fitted numbers. In the binding between layers, chains or molecules, that difference outweighed the triples in about half of 38 crystals that we compared. For some elements the pairs' strength can change abruptly with the number of neighbours, which put steps of up to 75 meV per atom in the energies of their measured crystals as we scaled the cells. Such steps turned up with Cr, Mn, Fe, Co, Ni, Ge, Mo, Tc, Ru, Pd, In, Sn, W, Re, Tl and Pb, though seldom with some of them."}, "values": {"volume_Å3_per_atom": 13.06, "density_g_per_cm3": 4.06, "formation_energy_eV_per_atom": -2.401, "band_gap_eV": 1.2, "least_direct_gap_eV": 1.29, "magnetic_order": "antiferromagnetic", "net_spin_moment_μB_per_formula_unit": 0.0, "largest_atomic_spin_moment_μB": 0.73}, "structure": {"cell": {"a": 5.789, "c": 7.796}, "sites": [["K", "4a", 0, 0, 0.25], ["Cu", "4d", 0, 0.5, 0], ["F", "4b", 0, 0.5, 0.25], ["F", "8h", 0.2301, 0.7301, 0]], "relaxed_in": "r²SCAN+D3", "starting_structure": "a measured one from the Crystallography Open Database", "before_relaxation": {"space_group": "I4/mcm", "cell": {"a": 5.86, "c": 7.853}, "sites": [["K", "4a", 0, 0, 0.25], ["Cu", "4d", 0, 0.5, 0], ["F", "4b", 0, 0.5, 0.25], ["F", "8h", 0.223, 0.723, 0]]}}, "measured": ["Measured at an unlisted temperature: a = 5.860 Å and c = 7.853 Å (Physics and Chemistry of Minerals 23, 141, 1996; COD 9006349). The relaxed volume is 3.1% smaller. In the measured cell, the relaxed fractional coordinates put every atom within 0.06 Å of its measured place."], "notes_on_the_results": {"notes": ["Relaxed KCuF₃: space group I4/mcm, 10 atoms in the primitive cell, 13.06 Å³ per atom, 4.06 g/cm³", "Neighbours: K has 12 F (8 at 2.83 and 4 at 2.89 Å) [KF₁₂ cuboctahedron]. Cu has 6 F (2 at 1.88, 2 at 1.95 and 2 at 2.21 Å) [CuF₆ octahedron, uneven bonds]. F1 has 2 Cu at 1.95 Å (180° apart) and 4 K at 2.89 Å. F2 has 2 Cu at 1.88 and 2.21 Å (180° apart) and 4 K at 2.83 Å. The shortest K–Cu distance is 3.49 Å, K–K 3.90 Å and Cu–Cu 3.90 Å.", "Formation energy: −2.401 eV per atom, from bcc K (space group Im-3m), fcc Cu (space group Fm-3m) and F₂ molecules.", "Magnetism: antiferromagnetic, with no net moment. Spins are opposed in all of the Cu–Cu pairs at 3.90 Å and in none at 4.09 Å. The spins form alternating (001) layers, 3.9 Å apart. The pairs that F bridges at over 140° are Cu–F–Cu at 3.90 Å (180°), all opposed; and Cu–F–Cu at 4.09 Å (180°), all parallel. The moments within atomic spheres, whose radii are about 0.4 of each atom's shortest bond and so grow with it, are Cu ±0.73, F2 ±0.06 μB.", "This is the lowest state found from eight collinear starts. On the structure relaxed from parallel spins, rougher runs with fewer k-points give the states these energies in meV per Cu, by the share of Cu–Cu pairs that are opposed: this order (all at 3.94 Å and none at 4.07 Å), −47; all at 3.94 Å and half at 4.07 Å, −30; half at 3.94 Å and half at 4.07 Å, −16.7; all at 3.94 Å and all at 4.07 Å, −13.3; parallel, 0. With each relaxed and with the full k-points, this state lies 51 meV per Cu below parallel spins. The list leaves out further states, from −1.5 up.", "Band gap (r²SCAN+D3): 1.20 eV, indirect. The least direct gap is 1.29 eV. That is in the zone of the magnetic cell, which is twice as large as the crystal's primitive cell and folds its bands."]}, "run_times": {"this_calculation": ["r²SCAN+D3 single point, 11 runs: from 7 s (10 atoms, 75 k-points, spin-polarised) to 32 s (20 atoms, 54 k-points, spin-polarised, light settings) on 4 vCPUs, summing to 3.0 min.", "r²SCAN+D3 single point, 2 runs (20 atoms, spin-polarised): 5 s (64 k-points, light settings) and 9 s (150 k-points) on 16 vCPUs.", "r²SCAN+D3 relaxation, 3 runs (spin-polarised): from 5 s (10 atoms, 7×7×7 k-mesh, 2 steps) to 21 s (10 atoms, 7×7×7 k-mesh, 6 steps) on 16 vCPUs (AMD EPYC), summing to 32 s.", "r²SCAN+D3 single point with band energies, 2 runs (20 atoms, 150 k-points, spin-polarised): 11 s (bands at 24 k-points) and 73 s (bands at 45 k-points) on 16 vCPUs.", "s-dftd3, D3 dispersion energies at several volumes (10 atoms): 1 s on 4 vCPUs (AMD EPYC).", "Together these used 47 vCPU-minutes."]}}